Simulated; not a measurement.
{"series": "Os in place of Co at the dislocations of Co", "what_changes": "the dislocation", "about": "These values are gathered from the members' own records, and the series may have further members that aren't given here. A pair of members is compared in the methods that have both. The methods disagree on it if two put it in opposite orders, each by more than any stated margin, and it's otherwise too close to tell if one is within that margin. Signs are counted likewise. A percentage is null where the mean size is within the margin. Agreement between methods doesn't show that they're right.", "quantities": [{"quantity": "the binding energy at the best place found, in eV (positive for attraction)", "methods_and_checks": ["Plane-wave PAW DFT, on periodic arrays of dislocations 1 to 4 nm apart. PBEsol relaxed the structures, or RPBE those of Fe, Co and Ni, and the other methods are single points. This kind of calculation narrowly missed its check against measurements. r²SCAN gave 9 of 13 bindings within a factor of 1.5 (median error 18%), while H in Al, N in Fe, O in Ta and Ag in Al were 36 to 70% too weak. Differences between like cases had 13 of 16 signs right, but a median error of 53%, where 50% was allowed. That covers only the hosts Al, Fe, Ni, Cu, Ag, Ta and W."], "members": [{"member": "basal ⟨a⟩ edge dislocation", "note": "Its record lists doubts.", "RPBE": 0.14}, {"member": "prismatic ⟨a⟩ edge dislocation", "note": "Its record lists doubts.", "r²SCAN": 0.3}]}]}